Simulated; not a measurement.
{"formula": "Pd6GaSb", "space_group": "P4/mmm", "property": "band gap", "method": {"name": "HSE06, without phonons or spin–orbit coupling, but for the values that name the coupling", "program": "dft", "known_error": "In our tests HSE06 closed several narrow gaps, of up to 0.3 eV, and an optical one of 0.75 eV. A zero can also be false where the real crystal has a lower symmetry."}, "values": {"band_gap_eV": 0.0, "band_gap_with_spin_orbit_eV": 0.0}, "structure": {"cell": {"a": 3.96, "c": 7.865}, "sites": [["Pd", "1a", 0, 0, 0], ["Pd", "1b", 0, 0, 0.5], ["Pd", "4i", 0, 0.5, 0.2425], ["Ga", "1c", 0.5, 0.5, 0], ["Sb", "1d", 0.5, 0.5, 0.5]], "relaxed_in": "r²SCAN", "starting_structure": "a calculated one from the Alexandria database"}, "ground_state": {"method": "r²SCAN", "program": "dft", "energy_above_hull_meV_per_atom": 26, "band_gap_eV": 0.0, "band_gap_with_spin_orbit_eV": 0.0, "magnetic_order": "none"}, "notes_on_the_results": {"notes": ["When HSE06 is made self-consistent with spin–orbit coupling, any gap is still under 0.05 eV."]}, "run_times": {"this_property": ["HSE06 single point with band energies (8 atoms, 128 k-points, bands at 8 k-points): 19 s on 16 vCPUs (AMD EPYC).", "HSE06+SOC single point with band energies (8 atoms, 128 k-points, bands at 2 k-points): 78 s on 32 vCPUs (AMD EPYC).", "Together these used 47 vCPU-minutes."]}}